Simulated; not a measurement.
{"formula": "ScFe2Si2", "space_group": "Pbcm", "property": "surface energy and band edges", "of": {"face": "(1 0 0)", "termination": "Si, with Fe at 0.23 Å beneath it as cut"}, "method": {"name": "r²SCAN on a slab", "program": "dft", "known_error": "Magnets with a gap are untested, and on ten faces of other crystals ionisation energies were on average 0.8 eV too low in r²SCAN and 0.4 eV off in HSE06, and up to 1.7 and 1.1 too low."}, "notes": ["Those differ slightly, which adds to the error of any difference between the runs, and can by itself fail a check.", "The slab was started in the crystal's magnetic order, and no other was tried at the face.", "The band edges given are the crystal's own.", "The surface stress is rough: in our test on one face of a metal, it went from 0.8 to 1.9 N/m with the mesh and the thickness.", "The moments are sizes, for each element's outermost atoms, however deep those lie. Each is within a sphere whose radius is about 0.4 of its atom's shortest bond, so a change in that bond at the face changes the value by that alone.", "The slab's atoms weren't shaken in DFT, so any distortion that orders the orbitals at the face may have been missed. In our tests with a U on six faces whose ions have a choice of orbitals, shaking lowered two surface energies, by 12 and 23%.", "The slab is bare and stoichiometric. A learned potential (PET-OMat) chose its cut and starting positions, from which r²SCAN relaxed it, with its middle held. A reconstruction may have been missed.", "The remaining notes are on the crystal's structure and ground state.", "r²SCAN can choose the wrong magnetic order, or give one to a crystal that really has none."], "caution": "Some of these results are doubtful; see the notes after them.", "values": {"surface_energy_J_per_m2": 2.28, "ionisation_energy_eV": 5.14, "electron_affinity_eV": 4.91, "work_function_eV": 5.16, "gap_at_face_eV": 0.0, "tensile_surface_stress_averaged_over_directions_N_per_m": 1.4, "outer_atoms_move_out_from_slab_middle_A": {"Si": 0.12}, "moment_within_spheres_of_topmost_atoms_μB": {"Fe": 2.5}, "their_moment_within_spheres_in_the_crystal_μB": {"Fe": 2.2}}, "structure": {"cell": {"a": 7.457, "b": 7.073, "c": 4.99}, "sites": [["Sc", "4d", 0.2458, 0.0954, 0.25], ["Fe", "4c", 0.6154, 0.25, 0], ["Fe", "4d", 0.114, 0.4883, 0.25], ["Si", "4c", 0.9501, 0.25, 0], ["Si", "4d", 0.4148, 0.4498, 0.25]], "relaxed_in": "r²SCAN", "starting_structure": "a measured one from the Crystallography Open Database", "slab": {"atoms": 60, "thickness_A": 22.4, "surface_cell": {"a": 4.99, "b": 7.07, "gamma": 90.0}}}, "ground_state": {"method": "r²SCAN", "program": "dft", "energy_above_hull_meV_per_atom": 0, "magnetic_order": "antiferromagnetic"}, "notes_on_the_results": {"notes": ["The slab has no gap. That may be because its faces have states of their own, but also because its d or f electrons have filled other orbitals than in the crystal, so all its values are doubtful.", "A calculation of the band edges in HSE06 failed, since the slab's spins changed in one of its runs.", "The cut breaks 22.7 Fe–Si (2.41 Å) and 11.3 Sc–Si (2.73 Å) bonds per nm², besides 22.7 Sc–Fe (3.22 Å) contacts, for the two new faces together.", "The remaining notes are on the crystal's structure and ground state.", "Calculated moments can open a gap as narrow as this crystal's in one that is really a metal, as r²SCAN's do in TaSe₂, though a real gap may also be wider."]}, "run_times": {"this_property": ["The learned potential PET-OMat, first guess at the structure, which DFT may not use (20 atoms): 9 s on 4 vCPUs (Intel Xeon).", "The learned potential PET-OMat, screening and relaxations of candidate slabs, 4 runs: from 73 s (at most 196 atoms, 1 face) to 2.4 min (at most 96 atoms, 12 faces) on 16 vCPUs, summing to 7.5 min.", "r²SCAN relaxation in a fixed cell (60 atoms, 9 k-points, spin-polarised, cell with vacuum, 6 steps): 2.2 min on 16 vCPUs (AMD EPYC).", "r²SCAN relaxation in a fixed cell (60 atoms, 25 k-points, spin-polarised, cell with vacuum, 3 steps): 24 min on 16 vCPUs (AMD EPYC).", "r²SCAN single point, 2 runs (spin-polarised): 3.9 min (20 atoms, 896 k-points) and 5.2 min (60 atoms, 56 k-points, cell with vacuum) on 16 vCPUs.", "r²SCAN single point (20 atoms, 792 k-points, spin-polarised): 6 s on one H100 GPU.", "r²SCAN relaxation in a fixed cell (100 atoms, 25 k-points, spin-polarised, cell with vacuum, 4 steps): 6.2 min on 32 vCPUs (AMD EPYC).", "r²SCAN relaxation in a fixed cell, 6 runs (spin-polarised, cell with vacuum): from 61 s (40 atoms, 20 k-points, 5 steps) to 6.2 min (60 atoms, 32 k-points, 9 steps) on 16 vCPUs (AMD EPYC), summing to 20 min.", "r²SCAN single point, 9 runs (spin-polarised): from 29 s (40 atoms, 15 k-points, cell with vacuum) to 17 min (100 atoms, 56 k-points, cell with vacuum) on 16 vCPUs (AMD EPYC), summing to 35 min.", "r²SCAN single point with band energies (100 atoms, 56 k-points, bands at 20 k-points, spin-polarised, cell with vacuum): 18 min on 16 vCPUs (AMD EPYC).", "r²SCAN single point with band energies, 2 runs (20 atoms, bands at 1 k-point, spin-polarised): 26 s (45 k-points) and 34 s (64 k-points) on 4 vCPUs (AMD EPYC).", "HSE06 single point with band energies, 3 runs (20 atoms, 45 k-points, spin-polarised): from 2.1 min (bands at 7 k-points) to 3.0 min (bands at 6 k-points) on 16 vCPUs, summing to 7.4 min.", "HSE06 single point (20 atoms, 45 k-points, spin-polarised): 3.2 min on 16 vCPUs (AMD EPYC).", "HSE06 single point, 3 runs (spin-polarised, cell with vacuum): from 6.0 min (40 atoms, 10 k-points) to 21 min (60 atoms, 9 k-points) on 16 vCPUs (AMD EPYC), summing to 43 min.", "Together these used 49 vCPU-hours and 6 s of an H100.", "These runs were for 3 cuts of its faces together."]}}